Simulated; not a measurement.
{"formula": "In2Te3", "space_group": "R-3m", "property": "vacancy", "of": {"defect": "In vacancy", "charge": 0}, "method": {"name": "r²SCAN+rVV10 supercell, relaxed in a fixed cell", "program": "dft", "known_error": "In 25 pure metals the vacancy's energy was 0.3 eV from the measured one on average and up to 1.1 eV off; no alloy or metallic compound was checked, and of magnetic compounds only two oxides, whose O vacancies were 0.3 and 0.9 eV too high."}, "notes": ["The values leave out spin–orbit coupling.", "The remaining notes are on the crystal's structure and ground state.", "A real form can lie above another if it is made at high pressure or temperature. DFT can also misrank two forms, as r²SCAN puts rutile above anatase, and hcp Co above bcc."], "caution": "The crystal's structure or ground state is in some doubt; see the notes after the results.", "values": {"formation_energy_with_its_atom_put_in_its_element_eV": null, "element_as": null, "change_of_net_moment_muB": null}, "structure": {"cell": {"a": 4.265, "c": 29.464}, "sites": [["In", "6c", 0, 0, 0.3998], ["Te", "3a", 0, 0, 0], ["Te", "6c", 0, 0, 0.2163]], "relaxed_in": "r²SCAN+rVV10", "starting_structure": "a calculated one from the Materials Project"}, "ground_state": {"method": "r²SCAN+rVV10", "program": "dft", "energy_above_hull_meV_per_atom": 50, "magnetic_order": "none"}, "notes_on_the_results": {"notes": ["Its energy isn't settled. Of the 34 atoms over 5.1 Å away, it moves 1 by more than the 0.5 Å that is allowed. The largest such move is Te's 0.51 Å, so the supercell may be too small for it, or the crystal unstable. The crystal itself has a lower form, into which the defect lets it relax. With the atom put back, the supercell of 50 atoms relaxes to 4 meV per atom under the crystal, or 0.21 eV in all. There Te has moved furthest, by 0.37 Å, and to within 0.1 Å the space group is C2. In a metal, so small a gain may come from the sampling of k-points. In a supercell of 50 atoms that repeats every 11.3 Å, the calculation gave 2.40 eV for the vacancy, against fcc In (space group Fm-3m). The vacancy is set against the supercell relaxed without it, which lies 0.21 eV under the undistorted crystal. A lone vacancy's energy in this crystal may be very different, so nothing here counts as a value. A learned potential (PET-OMat) gave DFT its first guess.", "The remaining notes are on the crystal's structure and ground state.", "The crystal lies 50 meV per atom above another structure of this formula, one from our own calculations in space group Cc."]}, "run_times": {"this_property": ["The learned potential PET-OMat, relaxations of a supercell with a vacancy (49 atoms, 1 defect position): 66 s on 16 vCPUs (AMD EPYC).", "r²SCAN+rVV10 relaxation in a fixed cell, 3 runs (12 k-points): from 97 s (49 atoms, 7 steps) to 2.9 min (49 atoms, 12 steps) on 16 vCPUs (AMD EPYC), summing to 7.2 min.", "r²SCAN+rVV10 single point, 4 runs: from 26 s (5 atoms, 1,000 k-points) to 4.2 min (50 atoms, 100 k-points) on 16 vCPUs (AMD EPYC), summing to 8.8 min.", "r²SCAN+rVV10 single point (5 atoms, 120 k-points): 11 s on 4 vCPUs (AMD EPYC).", "Together these used 4.6 vCPU-hours.", "Its runs, timed or not, include those on the perfect crystal, but not any shared ones behind its element's energy."]}}